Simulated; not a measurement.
{"formula": "Tm2Ni3Si5", "space_group": "Ibam", "property": "relaxed structure and formation energy", "method": {"name": "r²SCAN", "program": "our DFT code", "known_error": "On compounds of trivalent lanthanides with 4f in the core in our tests, it missed measured volumes by 1.5% and five formation enthalpies by 0.1 eV per atom on average. Its competing phases and elements may have used one too. Put on one zero, their energies agreed within 0.13 meV per atom in nine of ten, but about one magnetic run in fifty ended in another state."}, "notes": ["A learned potential took the relaxation's first steps, and DFT finished it. No distortion of lower symmetry was looked for, except any that an order of spins or orbitals brings, so the crystal may be unstable against one.", "The hull is built from a list of measured and predicted phases of these elements, in the same method. Most of those were relaxed by a learned potential and then loosely by DFT, which in a few left the potential's cell as it was.", "The states at the Fermi level are averaged over about 0.1 eV.", "A label such as Ni1 counts that element's sites, in the structure's order.", "The formation energy is relative to hcp Tm (taken without spin, though weak 5d moments would lower it by about 25 meV per atom), ferromagnetic fcc Ni and diamond Si.", "Our list of phases has no other structure of this formula, so none was compared.", "Tm is calculated as trivalent, with its 4f electrons held in the core, so their moment and levels are left out. Its PAW file is pslibrary's, regenerated with an added f projector that was set by agreement with VASP.", "Holding 4f in the core leaves false steps in formation energy from one lanthanide to the next. The energy above the hull mostly cancels these steps. A frozen 4f shell overstates the lanthanides' contraction. In our r²SCAN tests against measured cells, insulators' volumes were typically 2% too large with Pr or Nd and 1 to 2% too small with Dy to Tm, against 0.5% too large with Y, La or Lu."], "structure": {"cell": {"a": 9.514, "b": 10.929, "c": 5.58}, "sites": [["Tm", "8j", 0.236, 0.3686, 0], ["Ni", "4a", 0, 0, 0.25], ["Ni", "8j", 0.1146, 0.634, 0], ["Si", "4b", 0.5, 0, 0.25], ["Si", "8g", 0, 0.2348, 0.25], ["Si", "8j", 0.1521, 0.1074, 0]], "relaxed_in": "r²SCAN", "before_relaxation": {"source": "a calculated one from the Materials Project", "space_group": "Ibam", "cell": {"a": 9.622, "b": 10.992, "c": 5.598}, "sites": [["Tm", "8j", 0.2368, 0.3698, 0], ["Ni", "4a", 0, 0, 0.25], ["Ni", "8j", 0.1163, 0.6336, 0], ["Si", "4b", 0.5, 0, 0.25], ["Si", "8g", 0, 0.2364, 0.25], ["Si", "8j", 0.1511, 0.1089, 0]]}}, "values": {"formation_energy_eV_per_atom": -0.806, "energy_above_hull_meV_per_atom": 0, "band_gap_eV": 0.0, "states_at_fermi_level_per_eV_per_atom": 0.25, "unenhanced_sommerfeld_coefficient_mJ_per_K2_per_mol_of_atoms": 0.58, "density_g_per_cm3": 7.49, "volume_Å3_per_atom": 14.51, "magnetic_order_without_4f_moments": "none", "dimensions_of_bonding": 3, "is_polar": false, "nearest_neighbours_Å": {"Ni–Si": 2.24, "Tm–Si": 2.82}, "neighbours": {"Tm": "10 Si at 2.82 to 3.09 Å and 6 Ni at 2.93 to 3.21 Å", "Ni1": "6 Si (4 at 2.33 and 2 at 2.57 Å), 2 Ni at 2.79 Å and 4 Tm at 3.21 Å", "Ni2": "5 Si (1 at 2.24, 2 at 2.28 and 2 at 2.30 Å) and 4 Tm (1 at 2.93, 2 at 3.02 and 1 at 3.12 Å)", "Si1": "4 Ni at 2.30 Å, 4 Si (2 at 2.79 and 2 at 2.90 Å) and 4 Tm at 3.01 Å", "Si2": "3 Ni (2 at 2.28 and 1 at 2.57 Å), 2 Si at 2.45 Å and 4 Tm (2 at 3.02 and 2 at 3.09 Å) [3 more Si at 2.79 to 2.90 Å]", "Si3": "3 Ni (1 at 2.24 and 2 at 2.33 Å), 2 Si at 2.45 Å and 4 Tm (1 at 2.82, 1 at 2.96 and 2 at 3.00 Å)"}, "shortest_distances_of_other_pairs_Å": {"Tm–Tm": 3.82}, "lowest_mixture_of_other_formulas": [{"formula": "TmNi2Si2", "space_group": "I4/mmm", "share_of_atoms": 0.5, "formation_energy_eV_per_atom": -0.88, "structure_is_from": "the Materials Project"}, {"formula": "TmNiSi3", "space_group": "Cmmm", "share_of_atoms": 0.5, "formation_energy_eV_per_atom": -0.709, "structure_is_by_analogy": true}], "energy_above_that_mixture_meV_per_atom": -12}, "notes_on_the_results": {"notes": ["The relaxed crystal is itself among the listed phases, one from the Materials Project, and the Materials Project or the COD lists a sample in its space group.", "No lower state came from starting with parallel spins.", "Its electrons could fill whole bands, but these overlap the next by at least 0.88 eV."]}, "run_times": {"relaxation_and_ground_state": ["The learned potential PET-OMat, first guess at the structure, which DFT may not use (20 atoms): 15 s on 4 vCPUs (AMD EPYC).", "Our DFT code, r²SCAN single point, 2 runs (20 atoms): 20 s (144 k-points, light settings) and 24 s (32 k-points, spin-polarised) on 4 vCPUs (AMD EPYC).", "Our DFT code, r²SCAN single point, 3 runs (20 atoms): from 14 s (360 k-points) to 18 s (144 k-points, spin-polarised, light settings) on 16 vCPUs, summing to 47 s.", "Our DFT code, r²SCAN relaxation, 2 runs (20 atoms): 18 s (144 k-points, 5 steps) and 22 s (360 k-points, 4 steps) on 16 vCPUs (AMD EPYC).", "Our DFT code, r²SCAN single point with band energies, 4 runs (20 atoms, 160 k-points): from 14 s (bands at 34 k-points) to 36 s (bands at 427 k-points) on 16 vCPUs (AMD EPYC), summing to 98 s.", "Together these used 53 vCPU-minutes."]}}